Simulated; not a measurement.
{"formula": "VBr2Cl", "space_group": "Cmcm", "property": "altermagnetism and spin splitting", "method": {"name": "r²SCAN+U+rVV10 (U = 1 eV on V)", "program": "dft", "known_error": "Its classing of a given order agreed with a second analysis for all 137 antiferromagnets in our tests, so it is as sure as the calculated order and structure."}, "notes": ["The remaining notes are on the crystal's structure and ground state.", "In our tests on five chlorides and bromides, the gap in r²SCAN with a U was up to 1.5 eV too narrow.", "r²SCAN+U+rVV10 can choose the wrong magnetic order, or give one to a crystal that really has none."], "caution": "Some of these results are doubtful; see the notes after them.", "structure": {"cell": {"a": 11.293, "b": 6.262, "c": 6.092}, "sites": [["V", "4a", 0, 0, 0], ["Br", "8g", 0.1546, 0.1643, 0.25], ["Cl", "4c", 0, 0.7047, 0.25]], "relaxed_in": "r²SCAN+U+rVV10 (U = 1 eV on V)", "starting_structure": "a calculated one from the Open Quantum Materials Database"}, "values": {"is_altermagnet": false, "largest_spin_moment_within_a_sphere_μB": 1.73, "best_other_order_less_best_altermagnet_meV_per_magnetic_atom": -0.2}, "ground_state": {"method": "r²SCAN+U+rVV10", "program": "dft", "energy_above_hull_meV_per_atom": 39, "magnetic_order": "antiferromagnetic"}, "notes_on_the_results": {"notes": ["In the calculated order, spins are opposed in all of the V–V pairs at 3.05 Å. The real crystal's pattern can be another.", "It isn't an altermagnet, since a translation takes one spin's atoms to the other's, which makes the two spins' bands the same at every k-point. Of the orders that were searched, the best altermagnet lies within 0.5 meV per V of it, which is too close to rank. That compares the best order of each sort on the structure and k-points of the search's rougher runs, and so leaves out what each gains by relaxing."]}}